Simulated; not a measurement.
{"material": "Mo(110) on Li₂SiO₃(100) (lithium metasilicate structure)", "family": "metal films on oxides and halides", "design": {"metal": "Mo(110)", "substrate": "Li2SiO3(100)"}, "interface": "Mo(110) on Li₂SiO₃(100) (lithium metasilicate structure)", "metal_structure": "bcc", "model": "A clean film on a clean face, at 0 K. It is strained to a common cell with at least six of its atoms to a layer, and never to a smaller one or a multiple of that, even where the two lattices match, so it usually meets the face at many different sites. The work of adhesion is the work to part them, or twice the metal's surface energy if that is less. The contact angle follows from it by the Young–Dupré equation.", "method": "r²SCAN+rVV10 with PAW at 450 eV, in the DFT code. The learned potential PET-MAD searched for the face's reconstruction and the film's placing, and DFT relaxed the lowest that it found, with the ceramic's lower half held and the film's outer layers rigid. There is no dipole correction. Each material's crystal and surface energy, and an insulator's band edges, were calculated once beforehand, and aren't among this design's timed runs.", "check_against_measurements": {"summary": "The work of adhesion was compared with published wetting, mostly read at second hand (Harding 1970, Ogino 1973, Li 1992, Gladkikh 2015, and others). Nearly all is of liquid drops, whose works were divided by 0.78, the median ratio of the liquids' measured tensions to the calculated surface energies. On 46 pairs, changes were 0.73 J/m² off, against 0.84 for predicting none, but changes of substrate alone were no better than predicting none, and Fe, Co and Ni on silica came out about 1 J/m² too low. So the least change is supported only for a change of metal. A single contact angle, fitted to all pairs, does better, at 0.60. Pairs that reacted in the laboratory were left out, though some are allowed here, such as Ti on MgO. The angle was not scored, and the height and the barrier are unchecked. Three pairs that were found later, on Y₂O₃ and BaTiO₃, were missed by 0.4 to 0.6 J/m², and leave those figures nearly as they are. Only 16 of the listed crystals were compared, so the rest are unchecked, as are films of Sb, Bi and compounds.", "properties": {"work of adhesion": {"bar": "missed, with an error in a change of 0.73 J/m² where at most 0.45 was allowed, and 73% of signs right where 80% were needed", "least_change_taken_as_resolved": "0.8 J/m²"}}, "failed": {"a work of adhesion's change between two substrates": "an error in a change of 0.68 J/m², against a bar of 0.45 and 0.60 for predicting no change"}}, "work_of_adhesion_J_per_m2": 0.63, "work_to_part_J_per_m2": 0.63, "work_to_part_before_sides_relax_J_per_m2": 0.98, "work_to_part_by_PET_MAD_J_per_m2": 0.39, "given_back_as_sides_relax_J_per_m2": {"film": 0.24, "ceramic": 0.12}, "contact_angle_degrees": 144, "metal_surface_energy_J_per_m2": 3.37, "ceramic_surface_energy_mean_of_both_faces_J_per_m2": 0.81, "first_layer_above_highest_ceramic_atom_angstrom": 2.4, "first_layer_to_nearest_ceramic_atom": {"Mo–Li": {"least_angstrom": 2.69, "mean_angstrom": 2.89, "film_atoms": 11, "film_atoms_near_the_least": 9, "near_means_within_angstrom": 0.35}, "Mo–O": {"least_angstrom": 2.29, "mean_angstrom": 2.98, "film_atoms": 11, "film_atoms_near_the_least": 3, "near_means_within_angstrom": 0.35}, "Mo–Si": {"least_angstrom": 3.66, "mean_angstrom": 4.21, "film_atoms": 11, "film_atoms_near_the_least": 3, "near_means_within_angstrom": 0.35}}, "in_the_top_angstrom_of_a_cell_of_the_bare_face": "2 Li and 2 O", "area_angstrom2": 74.5, "film_principal_strains": [0.0243, -0.0538], "angle_as_laid_between_film_shortest_in_plane_bond_and_face_shortest_repeat_degrees": 10.8, "k_mesh": [5, 2, 1], "electron_barrier_with_HSE06_edges_eV": 2.75, "ceramic_HSE06_gap_on_its_mesh_eV": 7.23, "barrier_range_over_the_middle_atoms_eV": 0.47, "barrier_definition": "The bulk's HSE06 conduction edge, lined up on the electrostatic potential at the slab's middle atoms, less the slab's r²SCAN+rVV10 Fermi level. The range is the span of those atoms' line-ups. That span is between single sites of a thin, relaxed slab, and isn't the mean's error. In 173 test designs the innermost atoms alone moved the mean by at most about 0.25 eV.", "bulk_HSE06_and_r2SCAN_edges_seconds_on_16_CPUs": 12, "crystals": ["Li₂SiO₃ is indexed in Cmc21, with a = 9.319 Å, b = 5.339 Å, c = 4.650 Å, as DFT relaxed it. It started from the Crystallography Open Database's entry 1572506, which PET-MAD relaxed first."], "structure_relaxed_by_PET_MAD": {"cell_angstrom": [[-5.339, 0.0, 0.0], [0.0, -13.951, 0.0], [0.0, 0.0, 27.818]], "elements": ["Li", "Li", "Li", "Li", "Li", "Li", "O", "O", "O", "O", "O", "O", "Si", "Si", "Si", "Si", "Si", "Si", "O", "O", "O", "O", "O", "O", "O", "O", "O", "O", "O", "O", "Li", "Li", "Li", "Li", "Li", "Li", "Li", "Li", "Li", "Li", "Li", "Li", "O", "O", "O", "O", "O", "O", "Si", "Si", "Si", "Si", "Si", "Si", "O", "O", "O", "O", "O", "O", "O", "O", "O", "O", "O", "O", "Li", "Li", "Li", "Li", "Li", "Li", "Mo", "Mo", "Mo", "Mo", "Mo", "Mo", "Mo", "Mo", "Mo", "Mo", "Mo", "Mo", "Mo", "Mo", "Mo", "Mo", "Mo", "Mo", "Mo", "Mo", "Mo", "Mo", "Mo", "Mo", "Mo", "Mo", "Mo", "Mo", "Mo", "Mo", "Mo", "Mo", "Mo", "Mo", "Mo", "Mo", "Mo", "Mo", "Mo", "Mo", "Mo", "Mo", "Mo", "Mo"], "positions_angstrom": [[-4.538, -6.996, 5.5], [-4.538, -2.346, 5.5], [-4.538, -11.646, 5.5], [-0.801, -9.321, 5.5], [-0.801, -4.671, 5.5], [-0.801, -0.02, 5.5], [-4.352, -8.863, 5.651], [-4.352, -4.212, 5.651], [-4.352, -13.513, 5.651], [-0.987, -6.538, 5.651], [-0.987, -1.887, 5.651], [-0.987, -11.188, 5.651], [-1.743, -6.943, 6.988], [-1.743, -2.292, 6.988], [-1.743, -11.593, 6.988], [-3.597, -9.268, 6.988], [-3.597, -4.618, 6.988], [-3.597, -13.919, 6.988], [-2.046, -8.6, 6.983], [-2.046, -3.95, 6.983], [-2.046, -13.251, 6.983], [-3.294, -6.275, 6.983], [-3.294, -1.625, 6.983], [-3.294, -10.926, 6.983], [-1.012, -6.565, 8.359], [-1.012, -1.914, 8.359], [-1.012, -11.215, 8.359], [-4.328, -8.89, 8.359], [-4.328, -4.24, 8.359], [-4.328, -13.541, 8.359], [-0.838, -9.295, 8.622], [-0.838, -4.645, 8.622], [-0.838, -13.946, 8.622], [-4.501, -6.97, 8.622], [-4.501, -2.32, 8.622], [-4.501, -11.621, 8.622], [-1.871, -6.924, 9.988], [-1.838, -2.312, 10.045], [-1.848, -11.708, 9.981], [-3.506, -9.317, 9.999], [-3.502, -4.639, 10.035], [-3.52, -13.955, 10.038], [-1.694, -8.812, 10.243], [-1.633, -4.282, 10.434], [-1.656, -13.599, 10.319], [-3.728, -6.553, 10.295], [-3.704, -1.902, 10.403], [-3.626, -11.228, 10.421], [-4.372, -7.003, 11.675], [-4.448, -2.289, 11.754], [-4.512, -11.603, 11.688], [-0.977, -9.328, 11.555], [-0.857, -4.64, 11.784], [-0.962, -13.887, 11.723], [-4.786, -8.632, 11.656], [-4.663, -3.953, 11.749], [-4.74, -13.258, 11.73], [-0.543, -6.282, 11.846], [-0.648, -1.598, 11.79], [-0.696, -10.971, 11.452], [-3.438, -6.727, 12.942], [-3.687, -1.886, 13.114], [-4.002, -11.104, 13.132], [-1.796, -9.156, 12.91], [-1.569, -4.153, 13.135], [-1.766, -13.334, 12.991], [-3.651, -9.196, 13.203], [-3.365, -4.819, 13.149], [-3.486, 0.027, 13.253], [-1.685, -7.277, 13.186], [-1.882, -2.321, 13.149], [-2.029, -11.319, 13.052], [-3.493, -4.681, 15.814], [-0.982, -3.477, 15.459], [-3.95, -2.217, 15.329], [-3.048, -7.22, 15.576], [-0.604, -6.07, 15.718], [-2.263, -9.852, 15.645], [-0.006, -8.559, 15.668], [-1.746, -12.365, 15.594], [-4.686, -11.173, 15.296], [-1.453, -14.971, 15.701], [-4.349, -13.615, 15.8], [-4.866, -4.09, 17.816], [-2.424, -2.849, 17.819], [-0.002, -1.61, 17.798], [-4.354, -6.682, 17.845], [-1.93, -5.391, 17.837], [-3.876, -9.228, 17.773], [-1.471, -7.935, 17.855], [-3.372, -11.714, 17.794], [-0.945, -10.469, 17.815], [-2.906, -14.287, 17.816], [-0.47, -12.961, 17.816], [-3.388, -4.761, 20.095], [-0.961, -3.493, 20.095], [-3.873, -2.225, 20.095], [-2.902, -7.298, 20.095], [-0.476, -6.03, 20.095], [-2.417, -9.834, 20.095], [0.01, -8.566, 20.095], [-1.932, -12.371, 20.095], [-4.844, -11.103, 20.095], [-1.446, -14.908, 20.095], [-4.359, -13.639, 20.095], [-4.844, -4.127, 22.318], [-2.417, -2.859, 22.318], [0.01, -1.59, 22.318], [-4.359, -6.664, 22.318], [-1.932, -5.395, 22.318], [-3.873, -9.2, 22.318], [-1.446, -7.932, 22.318], [-3.388, -11.737, 22.318], [-0.961, -10.469, 22.318], [-2.902, -14.274, 22.318], [-0.476, -13.005, 22.318]]}, "structure_relaxed_by_DFT": {"cell_angstrom": [[-5.339, 0.0, 0.0], [0.0, -13.951, 0.0], [0.0, 0.0, 27.818]], "elements": ["Li", "Li", "Li", "Li", "Li", "Li", "O", "O", "O", "O", "O", "O", "Si", "Si", "Si", "Si", "Si", "Si", "O", "O", "O", "O", "O", "O", "O", "O", "O", "O", "O", "O", "Li", "Li", "Li", "Li", "Li", "Li", "Li", "Li", "Li", "Li", "Li", "Li", "O", "O", "O", "O", "O", "O", "Si", "Si", "Si", "Si", "Si", "Si", "O", "O", "O", "O", "O", "O", "O", "O", "O", "O", "O", "O", "Li", "Li", "Li", "Li", "Li", "Li", "Mo", "Mo", "Mo", "Mo", "Mo", "Mo", "Mo", "Mo", "Mo", "Mo", "Mo", "Mo", "Mo", "Mo", "Mo", "Mo", "Mo", "Mo", "Mo", "Mo", "Mo", "Mo", "Mo", "Mo", "Mo", "Mo", "Mo", "Mo", "Mo", "Mo", "Mo", "Mo", "Mo", "Mo", "Mo", "Mo", "Mo", "Mo", "Mo", "Mo", "Mo", "Mo", "Mo", "Mo"], "positions_angstrom": [[-4.538, -6.996, 5.5], [-4.538, -2.346, 5.5], [-4.538, -11.646, 5.5], [-0.801, -9.321, 5.5], [-0.801, -4.671, 5.5], [-0.801, -0.02, 5.5], [-4.352, -8.863, 5.651], [-4.352, -4.212, 5.651], [-4.352, -13.513, 5.651], [-0.987, -6.538, 5.651], [-0.987, -1.887, 5.651], [-0.987, -11.188, 5.651], [-1.743, -6.943, 6.988], [-1.743, -2.292, 6.988], [-1.743, -11.593, 6.988], [-3.597, -9.268, 6.988], [-3.597, -4.618, 6.988], [-3.597, -13.919, 6.988], [-2.046, -8.6, 6.983], [-2.046, -3.95, 6.983], [-2.046, -13.251, 6.983], [-3.294, -6.275, 6.983], [-3.294, -1.625, 6.983], [-3.294, -10.926, 6.983], [-1.012, -6.565, 8.359], [-1.012, -1.914, 8.359], [-1.012, -11.215, 8.359], [-4.328, -8.89, 8.359], [-4.328, -4.24, 8.359], [-4.328, -13.541, 8.359], [-0.838, -9.295, 8.622], [-0.838, -4.645, 8.622], [-0.838, -13.946, 8.622], [-4.501, -6.97, 8.622], [-4.501, -2.32, 8.622], [-4.501, -11.621, 8.622], [-1.866, -6.908, 10.018], [-1.836, -2.308, 10.059], [-1.856, -11.704, 9.987], [-3.519, -9.306, 10.02], [-3.51, -4.638, 10.047], [-3.525, -13.945, 10.053], [-1.702, -8.809, 10.227], [-1.632, -4.281, 10.388], [-1.65, -13.601, 10.261], [-3.741, -6.554, 10.272], [-3.701, -1.896, 10.39], [-3.637, -11.223, 10.411], [-4.391, -6.992, 11.659], [-4.453, -2.29, 11.742], [-4.528, -11.597, 11.682], [-1.0, -9.324, 11.555], [-0.87, -4.626, 11.755], [-0.971, -13.893, 11.676], [-4.807, -8.622, 11.642], [-4.672, -3.95, 11.711], [-4.754, -13.252, 11.695], [-0.563, -6.272, 11.812], [-0.653, -1.602, 11.749], [-0.709, -10.964, 11.436], [-3.448, -6.703, 12.911], [-3.705, -1.899, 13.108], [-4.028, -11.099, 13.125], [-1.828, -9.145, 12.9], [-1.589, -4.129, 13.092], [-1.807, -13.352, 12.915], [-3.675, -9.169, 13.18], [-3.38, -4.794, 13.13], [-3.521, 0.028, 13.225], [-1.695, -7.237, 13.185], [-1.877, -2.289, 13.161], [-2.04, -11.376, 13.062], [-3.426, -4.686, 15.813], [-0.984, -3.505, 15.528], [-3.904, -2.19, 15.373], [-3.003, -7.23, 15.628], [-0.538, -6.063, 15.732], [-2.284, -9.81, 15.646], [0.0, -8.582, 15.693], [-1.768, -12.368, 15.682], [-4.689, -11.176, 15.316], [-1.446, -14.941, 15.719], [-4.339, -13.605, 15.799], [-4.851, -4.094, 17.853], [-2.416, -2.846, 17.862], [0.012, -1.598, 17.845], [-4.364, -6.668, 17.868], [-1.91, -5.393, 17.876], [-3.876, -9.218, 17.816], [-1.467, -7.933, 17.872], [-3.363, -11.722, 17.845], [-0.938, -10.468, 17.851], [-2.897, -14.288, 17.87], [-0.461, -12.972, 17.872], [-3.379, -4.758, 20.117], [-0.952, -3.489, 20.117], [-3.864, -2.221, 20.117], [-2.893, -7.294, 20.117], [-0.466, -6.026, 20.117], [-2.408, -9.831, 20.117], [0.019, -8.562, 20.117], [-1.922, -12.367, 20.117], [-4.835, -11.099, 20.117], [-1.437, -14.904, 20.117], [-4.35, -13.636, 20.117], [-4.835, -4.123, 22.34], [-2.408, -2.855, 22.34], [0.019, -1.587, 22.34], [-4.35, -6.66, 22.34], [-1.922, -5.392, 22.34], [-3.864, -9.196, 22.34], [-1.437, -7.928, 22.34], [-3.379, -11.733, 22.34], [-0.952, -10.465, 22.34], [-2.893, -14.27, 22.34], [-0.466, -13.001, 22.34]]}, "run_times": ["search of a film's placings with PET-MAD (116 atoms): 87 s on 16 vCPUs (AMD EPYC).", "r²SCAN+rVV10 relaxation of a slab, 5 runs (44 to 116 atoms): 34 to 265 s each on 16 vCPUs (AMD EPYC).", "r²SCAN+rVV10 levels of a slab (116 atoms): 60 s on 16 vCPUs (AMD EPYC)."]}